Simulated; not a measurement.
{"series": "SiF4* → SiF3* + F* on IrSi(011)", "what_changes": "the layer that covers the face", "about": "These values are gathered from the members' own records, and the series may have further members that aren't given here. A pair of members is compared in the methods that have both. The methods disagree on it if two put it in opposite orders, each by more than any stated margin, and it's otherwise too close to tell if one is within that margin. Signs are counted likewise. A percentage is null where the mean size is within the margin. Agreement between methods doesn't show that they're right.", "quantities": [{"quantity": "the top above the free molecule, in eV", "methods_and_checks": ["Plane-wave PAW DFT. rev-vdW-DF2 made the structures and vibrations, from starts that learned potentials proposed, and r²SCAN+rVV10, optB88-vdW and RPBE are single points on those structures. optB88-vdW is close kin to rev-vdW-DF2, so their agreement shows little. RPBE has no dispersion, so it binds large fragments too weakly, to the slab and to each other. A star marks what is adsorbed. Energies are electronic, with no zero-point energy unless they say so. PET-MAD ran with D3 dispersion. A covered cell keeps its whole layer, and no barrier to getting through that is counted. Against 15 barriers of small molecules on Ru, Rh, Ir and NiAl, derived from measurements (three are those of functionals that match molecular beams, one of them RPBE), the mean absolute error was 0.41 eV (46% of the mean size) in rev-vdW-DF2, 0.50 (55%) in r²SCAN+rVV10, 0.35 (39%) in optB88-vdW and 0.16 (18%) in RPBE. On average rev-vdW-DF2 put the 7 from the gas 0.56 eV (77%) too low, the 5 splittings on the surface 0.29 eV (31%) too low and the 3 recombinations 0.28 eV (22%) too high. In rev-vdW-DF2, 29 differences between them of over 0.2 eV (0.87 on average) were 58% off, and 86% had the right sign. So rev-vdW-DF2 missed our pass mark (0.2 eV and 25%, with differences under 50% off and 85% right in sign). RPBE met it. Trends between faces are barely tested. No measured case had a halogen, a precursor or a large ligand, or was on Mo or a silicide. That check is of clean faces. Among spectators only two values were checked, water's binding among O on Ru and CO's barrier to burning among O on Rh (with 0.44 of a layer, against the measured 0.5), and the mean absolute error was 0.18 eV (20% of the mean size) in rev-vdW-DF2, 0.33 (37%) in r²SCAN+rVV10, 0.18 (21%) in optB88-vdW and 0.27 (30%) in RPBE. These are too few for a pass."], "members": [{"member": "none", "rev-vdW-DF2": 0.35, "r²SCAN+rVV10": 0.19, "optB88-vdW": 0.33, "RPBE": 1.02}, {"member": "Cl*, 8 in the cell, or 5.1 a nm²", "note": "Its own record lists doubts. ", "rev-vdW-DF2": 1.18, "r²SCAN+rVV10": 1.02, "optB88-vdW": 1.14, "RPBE": 2.48}, {"member": "Si*, 24 in the cell, or 15.3 a nm²", "note": "Its own record lists doubts.", "rev-vdW-DF2": 0.44, "r²SCAN+rVV10": 0.41, "optB88-vdW": 0.31, "RPBE": 1.14}], "agreement": {"margin": 0.05, "all methods but RPBE": {"on_each_member's_sign": {"agree": 3, "disagree": 0}, "on_each_pair's_order": {"agree": 2, "disagree": 0, "too_close_to_tell": 1}}, "all methods": {"on_each_member's_sign": {"agree": 3, "disagree": 0}, "on_each_pair's_order": {"agree": 2, "disagree": 0, "too_close_to_tell": 1}}, "r²SCAN+rVV10 against rev-vdW-DF2": {"on_each_member's_sign": {"agree": 3, "disagree": 0}, "on_each_pair's_order": {"agree": 3, "disagree": 0}, "mean_difference": -0.117, "mean_absolute_difference_as_percent_of_the_mean_size": 17.8, "mean_absolute_difference_in_changes_between_members_as_percent_of_their_mean_size": 15.7}, "optB88-vdW against rev-vdW-DF2": {"on_each_member's_sign": {"agree": 3, "disagree": 0}, "on_each_pair's_order": {"agree": 2, "disagree": 0, "too_close_to_tell": 1}, "mean_difference": -0.0633, "mean_absolute_difference_as_percent_of_the_mean_size": 9.6, "mean_absolute_difference_in_changes_between_members_as_percent_of_their_mean_size": 13.3}, "RPBE against rev-vdW-DF2": {"on_each_member's_sign": {"agree": 3, "disagree": 0}, "on_each_pair's_order": {"agree": 3, "disagree": 0}, "mean_difference": 0.89, "mean_absolute_difference_as_percent_of_the_mean_size": 135.5, "mean_absolute_difference_in_changes_between_members_as_percent_of_their_mean_size": 75.9}}}]}